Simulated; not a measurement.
{"formula": "SrPdBr4", "space_group": "I-4m2", "property": "electric field gradients and quadrupole couplings", "method": {"name": "r²SCAN+rVV10", "program": "dft", "known_error": "In our tests on 74 crystals, 83 quadrupole couplings of various elements lay typically 10% from the measured ones, and within 25% four times in five, though small ones can be far off."}, "notes": ["The gradients are for atoms at rest. Vzz is the tensor's principal value of largest size. A coupling is the size of eQVzz/h, for the isotope's tabulated quadrupole moment Q (Stone, IAEA, INDC(NDS)-0833, 2021).", "The remaining notes are on the crystal's structure and ground state.", "In our tests on compounds of Rh, Ir, Pd, Pt or Au with oxygen or a halogen, the gap in r²SCAN+rVV10 was typically 30 to 50% narrower than HSE06's, which may itself be too wide."], "values": {"sites": {"Sr": {"Vzz_1e21_V_per_m2": -1.17, "asymmetry": 0.0, "isotope": "87Sr", "quadrupole_coupling_size_MHz": 8.59, "highest_NQR_line_MHz": 1.43}, "Pd": {"Vzz_1e21_V_per_m2": null}, "Br": {"Vzz_1e21_V_per_m2": 36.1, "asymmetry": 0.64, "Vzz_axis": "at right angles to c (towards a neighbouring Pd)", "isotope": "79Br", "quadrupole_coupling_size_MHz": 270, "highest_NQR_line_MHz": 144}}}, "structure": {"cell": {"a": 7.159, "c": 7.584}, "sites": [["Sr", "2a", 0, 0, 0], ["Pd", "2c", 0, 0.5, 0.25], ["Br", "8h", 0.2416, 0.7416, 0.25]], "relaxed_in": "r²SCAN+rVV10", "starting_structure": "a calculated one from the Alexandria database"}, "ground_state": {"method": "r²SCAN+rVV10", "program": "dft", "energy_above_hull_meV_per_atom": 78, "magnetic_order": "none"}, "notes_on_the_results": {"notes": ["In 10²¹ V/m², Vzz comes out as −17.7 (asymmetry 0.00) at Pd. That isn't given as a value, since it's what is left of large parts that cancel, on which our codes have disagreed.", "By Löwdin's projections, Br's p orbital along the axis of Vzz holds 1.59 electrons, and the two across it 1.88 each on average. These counts move charge from anions to cations, so they compare only between sites with like neighbours, and to about 0.03 electron. In our tests such counts followed large changes of a gradient, but not always those of about 10%."]}, "run_times": {"this_property": ["r²SCAN+rVV10 single point with electric field gradients (6 atoms, 192 k-points): 15 s on 4 vCPUs (Intel Xeon).", "r²SCAN+rVV10 single point (6 atoms, 192 k-points): 19 s on 4 vCPUs (Intel Xeon).", "Together these used 2.3 vCPU-minutes."]}}